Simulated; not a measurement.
{"formula": "BaTiAs2", "space_group": "Cmcm", "property": "relaxed structure and formation energy", "method": {"name": "r²SCAN+rVV10", "program": "dft"}, "notes": ["The hull is built from a list of measured and predicted phases of these elements, in the same method. Most of those were relaxed by a learned potential and then loosely by DFT, which in a few left the potential's cell as it was.", "In our tests the cohesive energies of 22 transition metals missed by 0.4 eV per atom on average, and a compound carries its elements' errors in proportion.", "A label such as As1 counts that element's sites, in the structure's order.", "Our list of phases has no other structure of this formula, so none was compared."], "caution": "Some of these results are doubtful; see the notes after them.", "structure": {"cell": {"a": 4.455, "b": 18.25, "c": 5.128}, "sites": [["Ba", "4c", 0, 0.084, 0.25], ["Ti", "4c", 0, 0.2942, 0.25], ["As", "4c", 0, 0.4246, 0.25], ["As", "4c", 0, 0.729, 0.25]], "relaxed_in": "r²SCAN+rVV10", "before_relaxation": {"source": "a calculated one from the Open Quantum Materials Database", "space_group": "Cmcm", "cell": {"a": 4.586, "b": 18.208, "c": 5.117}, "sites": [["Ba", "4c", 0, 0.0883, 0.25], ["Ti", "4c", 0, 0.2948, 0.25], ["As", "4c", 0, 0.4261, 0.25], ["As", "4c", 0, 0.7344, 0.25]]}}, "values": {"formation_energy_eV_per_atom": -1.153, "energy_above_hull_meV_per_atom": 63, "cohesive_energy_eV_per_atom": 4.47, "band_gap_eV": 0.0, "states_at_fermi_level_per_eV_per_atom": 0.02, "unenhanced_sommerfeld_coefficient_mJ_per_K2_per_mol_of_atoms": 0.05, "density_g_per_cm3": 5.34, "volume_Å3_per_atom": 26.06, "magnetic_order": "none", "dimensions_of_bonding": 3, "is_polar": false, "nearest_neighbours_Å": {"Ti–As": 2.38, "Ba–As": 3.4}, "neighbours": {"Ba": "8 As (4 at 3.40, 2 at 3.46 and 2 at 3.66 Å) [BaAs₈ cube; 2 more As at 4.27 Å]", "Ti": "5 As (1 at 2.38, 2 at 2.53 and 2 at 2.60 Å) [TiAs₅ trigonal bipyramid]", "As1": "1 Ti at 2.38 Å and 6 Ba (4 at 3.40 and 2 at 3.66 Å)", "As2": "4 Ti (2 at 2.53 and 2 at 2.60 Å) and 2 Ba at 3.46 Å"}, "shortest_distances_of_other_pairs_Å": {"Ti–Ti": 3.76, "Ba–Ti": 3.84, "Ba–Ba": 4.0}, "lowest_mixture_of_other_formulas": [{"formula": "Ba2TiAs3", "space_group": "Cmcm", "share_of_atoms": 0.75, "formation_energy_eV_per_atom": -1.261, "structure_is_from": "Alexandria"}, {"formula": "TiAs", "space_group": "P6_3/mmc", "share_of_atoms": 0.25, "formation_energy_eV_per_atom": -1.082, "structure_is_from": "the Materials Project"}], "energy_above_that_mixture_meV_per_atom": 63}, "notes_on_the_results": {"notes": ["DFT reaches this structure both by itself and after a learned potential has taken the relaxation's first steps. No distortion of lower symmetry was looked for, except any that an order of spins or orbitals brings, so the crystal may be unstable against one.", "The states at the Fermi level are averaged over about 0.1 eV. Its bands overlap so little that this average may be what gives it most of them, so they and the Sommerfeld coefficient are only rough.", "In a separate calculation of its elastic constants at 0 K, a strain lowered the structure's energy, so it came out mechanically unstable. These values are for it undistorted.", "Through its 8 As, Ba shares faces with 4 Ba, edges with 6 Ba and 5 Ti, and corners with 4 Ba and 4 Ti. Through its 5 As, Ti shares edges with 5 Ba and 4 Ti, and corners with 4 Ba and 4 Ti (Ti–As–Ti 124 to 161°).", "The formation energy is relative to bcc Ba, ω-Ti (lower in r²SCAN+rVV10 than its usual form) and grey As.", "No moments survive from a start with parallel spins.", "It has no gap, as the valence and conduction bands overlap, by at least 0.05 eV.", "Its bands, in r²SCAN+rVV10, touch or overlap only slightly, and that functional can close a real gap."], "on_the_method": {"known_error": "On compounds with a large volume per atom in our tests, it missed measured formation enthalpies by 0.06 eV per atom and volumes by 1.7% on average. Its competing phases and elements may have used any of our builds. Put on one zero, their energies agreed within 0.13 meV per atom in nine of ten, but about one magnetic run in fifty ended in another state."}}, "run_times": {"relaxation_and_ground_state": ["The learned potential PET-MAD, first guess at the structure, which DFT may not use (8 atoms): 12 s on 4 vCPUs (AMD EPYC).", "r²SCAN+rVV10 single point, 6 runs (8 atoms): from 11 s (160 k-points, light settings) to 17 s (160 k-points, spin-polarised, light settings) on 4 vCPUs (AMD EPYC), summing to 93 s.", "r²SCAN+rVV10 single point (8 atoms, 450 k-points): 8 s on 16 vCPUs (AMD EPYC).", "r²SCAN+rVV10 relaxation (8 atoms, 100 k-points, 6 steps): 11 s on 16 vCPUs (AMD EPYC).", "r²SCAN+rVV10 relaxation (8 atoms, 48 k-points, 5 steps): 13 s on 4 vCPUs (AMD EPYC).", "r²SCAN+rVV10 single point with band energies, 2 runs (8 atoms, 216 k-points): 10 s (bands at 203 k-points) and 20 s (bands at 601 k-points) on 16 vCPUs (AMD EPYC).", "r²SCAN+rVV10 single point with band energies, 2 runs (8 atoms, 216 k-points): 18 s (bands at 10 k-points) and 21 s (bands at 28 k-points) on 4 vCPUs (AMD EPYC).", "Together these used 24 vCPU-minutes."]}}